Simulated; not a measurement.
{"formula": "C8H10N4NiO6S2", "space_group": "P-1", "property": "electric field gradients and quadrupole couplings", "method": {"name": "r²SCAN+rVV10", "program": "our DFT code", "known_error": "In our tests on 74 crystals, none a known magnet or with a U, 83 quadrupole couplings lay typically 10% from the measured ones, but small ones can be far off, and in four salts with nearly degenerate d orbitals Fe's Mössbauer splittings were mostly 1.6 to 3 times too large."}, "notes": ["The gradients are for atoms at rest. Vzz is the tensor's principal value of largest size. A coupling is the size of eQVzz/h, for the isotope's tabulated quadrupole moment Q (Stone, IAEA, INDC(NDS)-0833, 2021). A site's number counts its element's sites in the structure's order.", "The gradient at Ni is less sure than the known error says. In our repeats of gradients over 0.3 × 10²¹ V/m² that passed our other checks, our DFT code's and VASP's sizes differed by over a quarter at 17 of 48 sites of Ni and 12 of 44 of Ir, against 4% of all others.", "The gradients are those of the magnetic state, whose order, uneven filling of the orbitals or slight distortion can give a site a gradient or an asymmetry that the structure's symmetry forbids. Where it makes a site's atoms differ, the largest is given. An NQR line leaves out the hyperfine field of that order, which would split it.", "Our tests had no ²H, and no ¹⁴N in a molecule. Where water or a CH₃, NH₃ or NH₄ group turns, a measured coupling is an average, and can be far smaller.", "The remaining notes are on the crystal's structure and ground state.", "Without a U, the gap in r²SCAN+rVV10 of a compound with moments on an open d shell can be several times too narrow.", "r²SCAN+rVV10 can choose the wrong magnetic order, or give one to a crystal that really has none."], "caution": "Some of these results are doubtful; see the notes after them.", "structure": {"cell": {"a": 6.906, "b": 6.887, "c": 7.143, "alpha": 91.32, "beta": 104.16, "gamma": 114.19}, "sites": [["Ni", "1a", 0, 0, 0], ["C", "2i", 0.1091, 0.8006, 0.6556], ["C", "2i", 0.1833, 0.6509, 0.7294], ["C", "2i", 0.2609, 0.8027, 0.3833], ["C", "2i", 0.3102, 0.5899, 0.6379], ["O", "2i", -0.0042, 0.1174, 0.2715], ["O", "2i", 0.2321, 0.2917, 0.9896], ["O", "2i", 0.399, 0.4653, 0.7], ["N", "2i", 0.149, 0.8665, 0.4812], ["N", "2i", 0.3447, 0.6698, 0.467], ["H", "2i", 0.0884, 0.9709, 0.4149], ["H", "2i", 0.1536, 0.5911, 0.8627], ["H", "2i", 0.2924, 0.3328, 0.8773], ["H", "2i", 0.3548, 0.3644, 0.1065], ["H", "2i", 0.4379, 0.6214, 0.4007], ["S", "2i", 0.2991, 0.888, 0.1699]], "relaxed_in": "r²SCAN+rVV10", "starting_structure": "a measured one from the Crystallography Open Database"}, "values": {"sites": {"Ni": {"Vzz_1e21_V_per_m2": -5.11, "asymmetry": 0.47, "isotope": "61Ni", "quadrupole_coupling_size_MHz": 20.0, "highest_NQR_line_MHz": 10.4}, "C1": {"Vzz_1e21_V_per_m2": -3.04, "asymmetry": 0.69}, "C2": {"Vzz_1e21_V_per_m2": -0.62, "asymmetry": 0.46}, "C3": {"Vzz_1e21_V_per_m2": 2.35, "asymmetry": 0.73}, "C4": {"Vzz_1e21_V_per_m2": -3.06, "asymmetry": 0.78}, "O1": {"Vzz_1e21_V_per_m2": 12.8, "asymmetry": 0.79, "isotope": "17O", "quadrupole_coupling_size_MHz": 7.93, "highest_NQR_line_MHz": 2.17}, "O2": {"Vzz_1e21_V_per_m2": -14.5, "asymmetry": 0.58, "isotope": "17O", "quadrupole_coupling_size_MHz": 8.99, "highest_NQR_line_MHz": 2.55}, "O3": {"Vzz_1e21_V_per_m2": 12.1, "asymmetry": 0.95, "isotope": "17O", "quadrupole_coupling_size_MHz": 7.49, "highest_NQR_line_MHz": 2.0}, "N1": {"Vzz_1e21_V_per_m2": -5.08, "asymmetry": 0.77, "Vzz_axis": "at 89° to the line to its nearest atom, an H", "isotope": "14N", "quadrupole_coupling_size_MHz": 2.51, "highest_NQR_line_MHz": 2.37}, "N2": {"Vzz_1e21_V_per_m2": -5.49, "asymmetry": 0.61, "Vzz_axis": "at 89° to the line to its nearest atom, an H", "isotope": "14N", "quadrupole_coupling_size_MHz": 2.71, "highest_NQR_line_MHz": 2.45}, "H1": {"Vzz_1e21_V_per_m2": 2.33, "asymmetry": 0.26, "isotope": "2H", "quadrupole_coupling_size_MHz": 0.161, "highest_NQR_line_MHz": 0.131}, "H2": {"Vzz_1e21_V_per_m2": 2.88, "asymmetry": 0.11, "isotope": "2H", "quadrupole_coupling_size_MHz": 0.199, "highest_NQR_line_MHz": 0.154}, "H3": {"Vzz_1e21_V_per_m2": 3.12, "asymmetry": 0.15, "isotope": "2H", "quadrupole_coupling_size_MHz": 0.216, "highest_NQR_line_MHz": 0.17}, "H4": {"Vzz_1e21_V_per_m2": 3.63, "asymmetry": 0.13, "isotope": "2H", "quadrupole_coupling_size_MHz": 0.251, "highest_NQR_line_MHz": 0.197}, "H5": {"Vzz_1e21_V_per_m2": 2.59, "asymmetry": 0.2, "isotope": "2H", "quadrupole_coupling_size_MHz": 0.179, "highest_NQR_line_MHz": 0.143}, "S": {"Vzz_1e21_V_per_m2": 20.6, "asymmetry": 0.39, "isotope": "33S", "quadrupole_coupling_size_MHz": 34.6, "highest_NQR_line_MHz": 17.7}}}, "ground_state": {"method": "r²SCAN+rVV10", "program": "our DFT code", "energy_above_hull_meV_per_atom": 128, "magnetic_order": "ferromagnetic", "kind_of_order_is_decided_in_this_method": false}, "notes_on_the_results": {"notes": ["By Löwdin's projections, N1's p orbital along the axis of Vzz holds 1.52 electrons, and the two across it 1.26 each on average; N2's p orbital along the axis of Vzz holds 1.52 electrons, and the two across it 1.25 each on average. These counts move charge from anions to cations, so they compare only between sites with like neighbours, and to about 0.03 electron. In our tests such counts followed large changes of a gradient, but not always those of about 10%.", "Where the asymmetry is near 1, Vzz's sign and axis say little.", "The remaining notes are on the crystal's structure and ground state.", "The magnetic order is undecided, since the lowest states are too close to rank with confidence.", "The gap depends on the order: in r²SCAN+rVV10 and on the same k-points, another state, with opposed spins and no net moment, has a gap that is 0.06 eV wider."]}, "run_times": {"this_property": ["Our DFT code, r²SCAN+rVV10 single point with electric field gradients (31 atoms, 160 k-points, spin-polarised): 55 s on 16 vCPUs (AMD EPYC).", "Our DFT code, r²SCAN+rVV10 single point (31 atoms, 160 k-points, spin-polarised): 77 s on 16 vCPUs (AMD EPYC).", "Together these used 35 vCPU-minutes."]}}